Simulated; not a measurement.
{"step": "ZrCp2Cl2* + Si* → ZrCp2Cl* + SiCl*", "abbreviations": {"Cp": "cyclopentadienyl, C5H5"}, "face": "ZrSi₂(021)", "about": "Part of a network of reactions for the thermal atomic layer deposition of ZrSi2 on itself. The slab was cut from the crystal at rev-vdW-DF2's lattice (a = 3.698, b = 14.789, c = 3.674 Å), and is 8.9 Å thick, with its lowest 56% of atoms held and Si outermost. In rev-vdW-DF2 it had the lowest surface energy, by only 2.8%, of 36 endings of 9 low-index faces that aren't polar, each in its smallest cell, at chemical potentials midway between those of the film's equilibria with its two neighbouring solids. In rev-vdW-DF2's tests of this slab with Cl, CO and an adatom, a finer k-mesh than the energies' moved an energy of adsorption by up to 0.02 eV (1.3%), a wider cell (where the site was the same) by 0.03 eV (2.3%), and more held layers by 0.10 eV (7.1%), where the percentages are of those energies' mean size. By rev-vdW-DF2's static energies this ending would take up more Si even at the film's Si-poor limit, so a lone fragment here binds to a face that would probably be partly covered.", "method": "Plane-wave PAW DFT in our DFT code. rev-vdW-DF2 made the structures and vibrations, from starts that learned potentials proposed, and r²SCAN+rVV10, optB88-vdW and RPBE are single points on those structures. optB88-vdW is close kin to rev-vdW-DF2, so their agreement shows little, and RPBE has no dispersion, so it binds large fragments too weakly. A star marks what is adsorbed. Each fragment is alone in its cell on a clean face, where a film that grows is crowded and rough. Energies are electronic, with no zero-point energy unless they say so. The slab is Zr30Si60, with its lowest 50 atoms held, in a cell of 1.53 nm² by 30 Å, with a dipole correction. Its k-mesh is 2×2 shifted for structures and 2×2 shifted for energies, which are extrapolated from a Gaussian smearing of 0.2 eV. Each energy had a search for lower electronic states. rev-vdW-DF2's also tested for a magnet, and the other methods have spin only where it found one. Wavenumbers are with the slab held still, so by the reduced mass the stretch of a bond to one of its atoms is too low, by up to about half where that atom is much the lighter. Reactants and products are each at their lowest found, and apart, from runs that aren't among those timed here. For a metal complex that any cycle doses, a whole silane, H2, O2, O3 and N2O, that is only among the forms in which it lands from the gas. Atoms count as bonded within 1.22 times the sum of their covalent radii plus 0.1 Å, and hollows of different stacking aren't told apart.", "search": "The learned potential PET-MAD began 36 scans and 80 guesses with the bonds half made, and refined the lowest, which it also tried at 24 other places. Another learned potential climbed from 32 copies of the lowest tops. A second search began from a low pose of ZrCp2Cl2* that DFT had relaxed. DFT tried 4 of the lowest paths, and a lower one may exist. Moves between sites and conformers are taken to be faster than the step. One calculator jumped between all these structures, which is the likely cause of any warning on its trajectory's energy.", "known_errors": ["Against 15 barriers of small molecules on Ru, Rh, Ir and NiAl, derived from measurements (three are those of functionals that match molecular beams, one of them RPBE), the mean absolute error was 0.41 eV (46% of the mean size) in rev-vdW-DF2, 0.50 (55%) in r²SCAN+rVV10, 0.35 (39%) in optB88-vdW and 0.16 (18%) in RPBE. On average rev-vdW-DF2 put the 7 from the gas 0.56 eV (77%) too low, the 5 splittings on the surface 0.29 eV (31%) too low and the 3 recombinations 0.28 eV (22%) too high. In rev-vdW-DF2, 29 differences between them of over 0.2 eV (0.87 on average) were 58% off, and 86% had the right sign. So rev-vdW-DF2 missed our pass mark (0.2 eV and 25%, with differences under 50% off and 85% right in sign). RPBE met it. Trends between faces are barely tested. No measured case had a halogen, a precursor or a large ligand, or was on Mo or a silicide.", "In all 26 whole reactions that were checked against tabulated enthalpies (of metal halides, carbonyls and RuO₄), all four methods put the way from the gaseous precursor to the film too far uphill, by a mean 1.6 to 1.9 eV a molecule (47% to 57% of the mean size). Their spread doesn't show this error, and how it's shared among the steps is unknown.", "A random 162 steps were searched again on PET-MAD alone, about three times as hard and from another seed. In rev-vdW-DF2 its top was over 0.1 eV lower (about 14% of a typical barrier) in 24, and that much higher in 11. Only 10 of the lower ones were converged saddles that lead to the products, and those were at most 0.5 eV lower.", "As a test of the program alone, VASP made r²SCAN+rVV10 single points on the same structures for 1099 steps of smaller fragments without spin. Its barriers differed from our DFT code's by a mean 0.004 eV (0.6% of their mean size), and by at most 0.03."], "outcome": "The top is a saddle that was converged on DFT's forces, with a negative curvature along its mode. DFT relaxations from its two sides gave the structures before and after it. Those could stop at 0.05 eV/Å, so either may be a shelf and no true minimum.", "top_above_the_reactants_eV": {"r²SCAN+rVV10": 0.72, "optB88-vdW": 0.79, "RPBE": 0.5}, "reaction_energy_eV": {"rev-vdW-DF2": 0.03, "r²SCAN+rVV10": 0.0, "optB88-vdW": 0.16, "RPBE": -0.36, "range": "0.52 eV, 378% of their mean size (0.16 eV without RPBE)", "signs": "differ, but only by RPBE's"}, "rates": {"about": "By transition-state theory, at kT/h over the highest in free energy of the top and the two sides, with no tunnelling, diffusion or count of equivalent paths. Where two fragments meet, a constant is per site, and is to be multiplied by both coverages. The adsorbate's atoms vibrate harmonically on a rigid slab, with imaginary modes and those under 50 cm⁻¹ raised to that, which understates the entropy of what is loosely bound.", "°C": [200, 300, 400], "forward": {"rev-vdW-DF2_zero_point_change_to_the_top_eV": 0.0, "rev-vdW-DF2_prefactor_over_the_top_at_300_°C_per_s": "2.7e+12", "log10_rate_constant_per_s": {"rev-vdW-DF2": [4.3, 5.7, 6.7], "r²SCAN+rVV10": [4.7, 6.1, 7.0], "optB88-vdW": [4.0, 5.4, 6.5], "RPBE": [7.0, 8.0, 8.6], "range": [3.0, 2.6, 2.1], "range_without_RPBE": [0.7, 0.7, 0.5]}}, "backward": {"rev-vdW-DF2_zero_point_change_to_the_top_eV": 0.01, "rev-vdW-DF2_prefactor_over_the_top_at_300_°C_per_s": "1.7e+12", "log10_rate_constant_per_s": {"rev-vdW-DF2": [4.3, 5.7, 6.6], "r²SCAN+rVV10": [4.4, 5.8, 6.7], "optB88-vdW": [5.3, 6.5, 7.4], "RPBE": [2.9, 4.5, 5.7], "range": [2.4, 2.0, 1.7], "range_without_RPBE": [1.0, 0.8, 0.8]}}}, "in_rev-vdW-DF2": {"apart": {"ZrCp2Cl2*": "Zr to 1 Si; Cl to 1 Zr (×2)", "Si*": "Si to 2 Si and 2 Zr", "ZrCp2Cl*": "Zr to 1 Si; Cl to 1 Zr", "SiCl*": "Si to 3 Si and 2 Zr"}, "along_the_path": {"before": {"eV_against_the_top_on_the_structures_mesh": -0.47, "parting_Zr1–Cl22_Å": 2.42, "forming_Cl22–Si24_Å": 5.82, "bonded": "Cl to 1 Zr; Si to 2 Si and 2 Zr"}, "top": {"eV_against_the_top_on_the_structures_mesh": 0.0, "parting_Zr1–Cl22_Å": 3.06, "forming_Cl22–Si24_Å": 2.27, "bonded": "Zr to 1 Si; Cl to 1 Zr; Si to 2 Si and 2 Zr"}, "after": {"eV_against_the_top_on_the_structures_mesh": -0.7, "parting_Zr1–Cl22_Å": 5.16, "forming_Cl22–Si24_Å": 2.11, "bonded": "Zr to 1 Si; Cl to 1 Zr; Si to 2 Si and 2 Zr"}}, "at_the_top": {"bonds_to_the_slab_Å": {"Zr1–Si(s)": [2.88], "Cl23–Zr(s)": [2.72], "Si24–Si(s)": [2.26, 2.3], "Si24–Zr(s)": [2.81, 3.14]}, "own_bonds_Å": {"Zr1–C2": 2.48, "Zr1–C4": 2.54, "C2–C4": 1.42, "Zr1–C6": 2.57, "C4–C6": 1.42, "Zr1–C8": 2.56, "C6–C8": 1.42, "Zr1–C10": 2.49, "C2–C10": 1.43, "C8–C10": 1.42, "Zr1–C12": 2.54, "Zr1–C14": 2.54, "C12–C14": 1.41, "Zr1–C16": 2.55, "C14–C16": 1.43, "Zr1–C18": 2.54, "C16–C18": 1.41, "Zr1–C20": 2.51, "C12–C20": 1.42, "C18–C20": 1.43, "Zr1–Cl22": 3.06, "Zr1–Cl23": 2.61, "Cl22–Si24": 2.27}, "bader_charge_e": -0.22, "bader_charges_e": {"Zr1": 1.92, "C2": -0.16, "C4": -0.12, "C6": -0.15, "C8": -0.13, "C10": -0.15, "C12": -0.13, "C14": -0.14, "C16": -0.14, "C18": -0.14, "C20": -0.16, "Cl22": -0.71, "Cl23": -0.68, "Si24": 0.03}, "work_function_eV": {"clean": 4.93, "with_it": 3.78}, "d_band_centre_of_the_bonded_atoms_when_clean_eV": 1.29, "largest_move_of_a_slab_atom_Å": 0.19, "wavenumbers_cm-1": "87i 36 41 43 55 71 78 81 103 124 145 155 161 176 200 216 255 265 272 302 314 333 334 366 591 592 597 599 793 804 806 813 821 822 829 831 832 834 899 901 906 915 1004 1005 1009 1018 1047 1055 1059 1062 1126 1129 1246 1251 1356 1360 1366 1368 1425 1426 1428 1439 3081 3112 3125 3133 3138 3142 3151 3153 3159 3166", "structure_Å": "Zr1 0.00 0.00 2.90; C2 1.65 -0.85 4.55; H3 1.32 -1.63 5.24; C4 2.28 -1.06 3.30; H5 2.48 -2.03 2.85; C6 2.55 0.20 2.73; H7 3.06 0.38 1.78; C8 2.13 1.20 3.64; H9 2.23 2.27 3.50; C10 1.56 0.56 4.77; H11 1.15 1.05 5.65; C12 -1.39 -0.41 4.99; H13 -0.89 -0.65 5.92; C14 -1.84 -1.34 4.03; H15 -1.72 -2.42 4.07; C16 -2.48 -0.62 2.98; H17 -2.92 -1.05 2.08; C18 -2.40 0.75 3.29; H19 -2.78 1.56 2.67; C20 -1.70 0.89 4.52; H21 -1.49 1.83 5.03; Cl22 -0.19 3.05 2.79; Cl23 -0.07 -2.36 1.77; Si24 -1.01 4.08 0.94; Si(s) 0.16 0.45 0.07; Zr(s) 0.32 -2.29 -0.91; Zr(s) -2.84 5.28 -1.31; Zr(s) -0.04 2.82 -1.37; Si(s) -0.02 5.58 -0.44; Si(s) -2.63 2.71 0.05"}}, "notes": ["Whatever has over nine atoms other than H is in a wider cell than the rest. Each energy is taken against its own cell's clean slab."], "run_times": ["a search for a fragment's poses with the learned potential PET-MAD (113 atoms): 1,289 s on 16 vCPUs (Intel Xeon).", "a search for a step's saddles with the learned potential PET-MAD, 2 runs (114 atoms): 4,185 to 4,980 s each on 16 vCPUs (AMD EPYC).", "rev-vdW-DF2 search for a saddle and its ends in our DFT code, with the learned potential PET-MAD choosing the steps, 3 runs (114 atoms): 963 to 2,963 s each on 16 vCPUs (AMD EPYC, Intel Xeon).", "rev-vdW-DF2 relaxation of a slab in our DFT code (90 atoms): 52 s on 16 vCPUs (AMD EPYC).", "rev-vdW-DF2 single point on a slab in our DFT code, with a search for lower electronic states, 3 runs (90 to 114 atoms): 37 to 536 s each on 16 vCPUs (AMD EPYC, Intel Xeon).", "r²SCAN+rVV10 single point on a slab in our DFT code, with a search for lower electronic states, 2 runs (90 to 114 atoms): 193 to 211 s each on 16 vCPUs (Intel Xeon).", "optB88-vdW single point on a slab in our DFT code, with a search for lower electronic states, 2 runs (90 to 114 atoms): 37 to 45 s each on 16 vCPUs (AMD EPYC).", "RPBE single point on a slab in our DFT code, with a search for lower electronic states, 2 runs (90 to 114 atoms): 41 to 56 s each on 16 vCPUs (Intel Xeon).", "searches for saddles and their ends with a learned potential, and not DFT (114 atoms): 11 s on one shared H100.", "rev-vdW-DF2 force constants of an adsorbate by finite differences in our DFT code, 4 runs (114 atoms): 631 to 878 s each on 16 vCPUs (AMD EPYC, Intel Xeon)."]}